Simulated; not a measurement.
{"formula": "BaSr3Sb2O", "space_group": "I4mm", "property": "band gap", "method": {"name": "HSE06, without phonons or spin–orbit coupling, but for the values that name the coupling", "program": "dft", "known_error": "In our tests on 150 semiconductors to which it gave 1 to 4 eV, HSE06 missed the measured gap by 0.3 eV on average, and was up to about 1 eV too narrow in ionic ones."}, "notes": ["The change that spin–orbit coupling makes to the gap is from HSE06 made self-consistent with it.", "In our tests on 16 gaps under 4 eV, HSE06 with the coupling was 0.2 eV narrower than measured on average, and it can be 1 eV narrower in an ionic crystal.", "Coordinates of k are in the reciprocal axes of the conventional cell."], "values": {"band_gap_eV": 1.34, "gap_type": "direct", "valence_top_at": "zone-boundary point k = (0, 0, 1)", "conduction_bottom_at": "zone-boundary point k = (0, 0, 1)", "least_direct_gap_eV": 1.34, "band_gap_with_spin_orbit_eV": 1.13, "least_direct_gap_with_spin_orbit_eV": 1.13}, "structure": {"cell": {"a": 5, "c": 17.686}, "sites": [["Ba", "2a", 0, 0, 0], ["Sr", "2a", 0, 0, 0.3366], ["Sr", "4b", 0, 0.5, 0.1767], ["Sb", "2a", 0, 0, 0.5397], ["Sb", "2a", 0, 0, 0.8085], ["O", "2a", 0, 0, 0.1905]], "relaxed_in": "r²SCAN+rVV10", "starting_structure": "a calculated one, made by putting other elements into a structure from the Materials Project or the Crystallography Open Database and relaxing it with the learned potential PET-OMat"}, "ground_state": {"method": "r²SCAN+rVV10", "program": "dft", "energy_above_hull_meV_per_atom": 0, "band_gap_eV": 1.09, "band_gap_with_spin_orbit_eV": 0.9, "magnetic_order": "none"}, "run_times": {"this_property": ["HSE06 single point (7 atoms, 64 k-points): 19 s on 16 vCPUs (AMD EPYC).", "HSE06 single point with band energies (7 atoms, 25 k-points, bands at 1 k-point): 14 s on 16 vCPUs (AMD EPYC).", "HSE06+SOC single point with band energies (7 atoms, 25 k-points, bands at 1 k-point): 97 s on 16 vCPUs (AMD EPYC).", "Together these used 35 vCPU-minutes."]}}